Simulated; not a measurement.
{"formula": "Cu2PuS3", "space_group": "P2_1/m", "property": "orbital make-up of the electronic states", "method": {"name": "r²SCAN+rVV10, with Löwdin's projections of the states", "program": "our DFT code", "known_error": "In our tests on 61 crystals, our DFT code and VASP agreed within 0.05 eV on a centre and 1 point on a share nine times in ten, but another choice of orbitals often changes a share by 10 to 60% of itself, and typically moves a centre by 0.1 eV, or by 0.3 for an early metal's d and 0.7 for a metal's p."}, "notes": ["Our DFT code projects the states on free atoms' orbitals, made orthogonal by Löwdin's method, and our own script averages over energy, so counts and shares are approximate.", "A shell's centre is the mean energy of the middle 80% of its filled states, over all its element's atoms, and its marks are the means around their 10% and 90% points. Its count includes its share of the bonds, so a formally empty shell has one too.", "Energies are from the Fermi level, and states are counted down to −12 eV, or −17 for Pu 6d and S 3p. A shell may have gaps between its marks, so its centre is a mean and needn't be a level. Weight in a distant band can pull a mark far out, and the centre too.", "In reality the 5f states of Pu are much changed by spin–orbit coupling and by correlation, which are left out, so their figures are only a rough guide.", "Densities of states are of both spins, and are converged to about 5%, except beside narrow peaks and in dips. Those at the Fermi level are averaged over about 0.1 eV, so beside a steep edge they take in its tail.", "The rest of the states lies in shells that aren't named, such as most elements' outer s, or in no orbital, as between the atoms. Most metals' empty p shells aren't projected on, so their neighbours' counts and shares take in part of that weight.", "The d shell of Pu is wide enough to take in part of the neighbours' states, so its weight in the filled states and at the Fermi level can be too high.", "The remaining notes are on the crystal's structure and ground state.", "A partly filled 5f shell has several states in r²SCAN, and a calculation can end in one that is up to 0.1 eV per atom above the lowest, with another gap and another ranking of the magnetic orders.", "r²SCAN puts the filled 5f levels of plutonium too high and the empty ones too low, which can close a gap, and then makes its magnetic order unreliable.", "r²SCAN+rVV10 can give a metal moments that are too large, or that the real one lacks, and can choose the wrong order."], "caution": "Some of these results are doubtful; see the notes after them.", "structure": {"cell": {"a": 6.401, "b": 3.857, "c": 9.376, "beta": 97.53}, "sites": [["Cu", "2e", 0.1037, 0.25, 0.0759], ["Cu", "2e", 0.7449, 0.25, 0.3344], ["Pu", "2e", 0.6646, 0.25, 0.6757], ["S", "2e", 0.0406, 0.25, 0.8294], ["S", "2e", 0.2562, 0.25, 0.5251], ["S", "2e", 0.4593, 0.25, 0.1602]], "relaxed_in": "r²SCAN+rVV10", "starting_structure": "a calculated one from the Alexandria database"}, "values": {"filled_shells": {"Cu 3d": {"electrons_per_atom": 9.7, "centre_eV": -2.44, "lower_mark_eV": -4.2, "upper_mark_eV": -1.2}, "Pu 6d": {"electrons_per_atom": 2.5, "centre_eV": null, "lower_mark_eV": null, "upper_mark_eV": -1.5}, "Pu 5f": {"electrons_per_atom": 5.2, "centre_eV": -1.56, "lower_mark_eV": -2.9, "upper_mark_eV": -0.6}, "S 3p": {"electrons_per_atom": 4.6, "centre_eV": -3.6, "lower_mark_eV": -5.6, "upper_mark_eV": -1.0}}, "states_at_the_fermi_level_per_eV_per_atom": 0.31, "mean_states_per_eV_per_atom_in_ranges_from_the_fermi_level": {"−1.5 to 0 eV": 0.88, "−0.3 to 0 eV": 0.21, "0 to 0.3 eV": 0.75, "0 to 1.5 eV": 0.36}, "shares_at_the_fermi_level_percent": {"Pu 5f": 79, "S 3p": 10, "Cu 3d": 6, "Pu 6d": 3, "the rest": 2}, "states_at_the_fermi_level_per_eV_per_atom_of_its_element": {"Cu 3d": 0.059, "Pu 6d": 0.049, "Pu 5f": 1.46, "S 3p": 0.06}}, "ground_state": {"method": "r²SCAN+rVV10", "program": "our DFT code", "energy_above_hull_meV_per_atom": 110, "magnetic_order": "ferromagnetic", "kind_of_order_is_decided_in_this_method": false}, "notes_on_the_results": {"notes": ["Part of Pu 6d lies far down, among the s bands, which pull its lower mark down to −13.5 eV, and can pull its centre too, which comes out at −5.47 eV, so neither is given as a value.", "Averaged over about 0.1 eV, the curve that gives the ranges' means has 0.507 at its own Fermi level, so the figures at the Fermi level depend much on how the states are smeared and sampled.", "Within 1.5 eV of the Fermi level the density of states, per eV and atom and averaged over about 0.1 eV, is highest (1.65) at the lower end of that range. Within 1.5 eV of the Fermi level it is lowest (0.012) at +1.25 eV.", "The remaining notes are on the crystal's structure and ground state.", "The ground state's moments on plutonium are the spins alone, without the orbital moments that spin–orbit coupling brings. The real moments on plutonium, and their order, may be quite different, or they may vanish.", "The magnetic order is undecided, since the lowest states are too close to rank with confidence."]}, "run_times": {"this_property": ["Our DFT code, r²SCAN+rVV10 single point with density of states (12 atoms, 216 k-points, 1,309-point k-mesh for the density of states, spin-polarised): 81 s on 16 vCPUs (AMD EPYC)."]}}